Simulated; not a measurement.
{"formula": "Ba8RhN2", "space_group": "C2/m", "property": "magnetic ground state among collinear orders", "method": {"name": "r²SCAN+rVV10", "program": "dft", "known_error": "On metals with no moment on V to Ni or in an f shell in our tests, it told rightly whether a magnet has a net moment or is an antiferromagnet in 4 of 7, gave moments to 7 of 18 that have no magnetic order, and made weak magnets' moments several times too large. Its competing phases and elements may have used any of our builds. Put on one zero, their energies agreed within 0.13 meV per atom in nine of ten, but about one magnetic run in fifty ended in another state."}, "notes": ["r²SCAN+rVV10 can give a metal moments that are too large, or that the real one lacks, and can choose the wrong order."], "caution": "Some of these results are doubtful; see the notes after them.", "values": {"magnetic_order": "ferromagnetic", "kind_of_order_is_decided_in_this_method": true, "net_moment_μB_per_formula_unit": 0.6, "magnetisation_T": 0.013, "spin_polarisation_at_fermi_level_percent": -5, "list_of_orders": [{"order": "parallel spins with another filling of the orbitals", "energy_meV_per_magnetic_atom": -10.2}, {"order": "parallel spins", "energy_meV_per_magnetic_atom": 0}, {"order": "no moments", "energy_meV_per_magnetic_atom": 27}]}, "structure": {"cell": {"a": 14.226, "b": 10.661, "c": 7.115, "beta": 90.07}, "sites": [["Ba", "4i", 0.1795, 0, 0.2746], ["Ba", "4i", 0.3617, 0, 0.7207], ["Ba", "8j", 0.1083, 0.1804, 0.7638], ["Rh", "2a", 0, 0, 0], ["N", "4i", 0.1988, 0, 0.6231]], "relaxed_in": "r²SCAN+rVV10", "starting_structure": "a calculated one from the Alexandria database"}, "ground_state": {"method": "r²SCAN+rVV10", "program": "dft", "energy_above_hull_meV_per_atom": 75}, "notes_on_the_results": {"notes": ["By their coarse meshes of k-points, the list's energies can be several meV off.", "The polarisation is averaged over about 0.1 eV, and is negative since it favours the minority spin.", "The moment lies between the atoms.", "This is the lowest state found from seven collinear starts. The list's distances and energies, per magnetic atom, are from rougher runs with fewer k-points, on the structure to which parallel spins first relaxed. The lowest of them is this state. The atoms that count as magnetic here are 3/8 of the Ba and all of the N.", "Parallel spins gain 8.7 meV per magnetic atom by a distortion that changes the crystal's symmetry, to which an opposed start led. No other order was obtained there, so none is compared with it.", "A distortion to a lower symmetry shifts atoms by up to 0.05 Å, which is averaged out in the structure that is given."]}}